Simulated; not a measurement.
{"formula": "Nb2VPt", "space_group": "P4_2/mmc", "property": "Bader charges", "method": {"name": "r²SCAN, with Bader's analysis of the density", "program": "our DFT code", "known_error": "In our tests on over 100 crystals, our DFT code's and VASP's mean charges of an element differed by 0.01 e in the median, and by about 0.3 e at most, in perchlorates, where our DFT code's match a calculation with all the electrons."}, "notes": ["A Bader charge is not an oxidation state: in a salt it's usually smaller, and in an alloy it also counts how the atoms share the space.", "Our own script averages the atoms' charges, and gives any maximum of the density on a bond between two like atoms of a non-metal or metalloid to those atoms.", "Electrons between the atoms, as in an electride, count as an atom's unless the density has a maximum there.", "The values leave out spin–orbit coupling.", "The remaining notes are on the crystal's structure and ground state.", "r²SCAN can give a metal moments that are too large, or that the real one lacks, and can choose the wrong order."], "values": {"mean_charges_e": {"Nb": 0.73, "V": 0.71, "Pt": -2.18}, "mean_basin_volumes_Å3": {"Nb": 14.9, "V": 12.3, "Pt": 23.6}}, "structure": {"cell": {"a": 5.089, "c": 5.068}, "sites": [["Nb", "4j", 0.2506, 0, 0], ["V", "2f", 0.5, 0.5, 0.25], ["Pt", "2c", 0, 0.5, 0]], "relaxed_in": "r²SCAN", "starting_structure": "a calculated one from the Open Quantum Materials Database"}, "ground_state": {"method": "r²SCAN", "program": "our DFT code", "energy_above_hull_meV_per_atom": 24, "magnetic_order": "antiferromagnetic"}, "run_times": {"this_property": ["Our DFT code, r²SCAN single point with Bader charges (8 atoms, 686 k-points, spin-polarised): 1.7 min on 4 vCPUs (Intel Xeon)."]}}